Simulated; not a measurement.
{"series": "A molecule breaks one of a surface atom's bonds (the etchant: HCl; the proton's relay: none; the surface: Ge(110), with one H on each top Ge atom; the site: 1; the atom's end groups: Cl₂; the atom's bonds to the solid: 2; the earlier steps: 1 × HCl; the kind of bond: one to the solid)", "what_changes": "the bond", "about": "These values are gathered from the members' own records, and the series may have further members that aren't given here. A pair of members is compared in the methods that have both. The methods disagree on it if two put it in opposite orders, each by more than any stated margin, and it's otherwise too close to tell if one is within that margin. Signs are counted likewise. A percentage is null where the mean size is within the margin. Agreement between methods doesn't show that they're right.", "quantities": [{"quantity": "the adsorption energy, in eV", "methods_and_checks": ["Plane-wave PAW DFT on slabs in VASP 6.6.1, with no zero-point terms. A learned potential proposed the structures, r²SCAN+rVV10 converged them, and any other method is a single point on those. Where 17 saddles from the same search were set against experiments, mostly for small molecules on silicon and metals, r²SCAN+rVV10's energy from the gas was off by 0.38 eV on average (70% of their mean size), and too low in 16. Against seven measured activation energies of eliminations from silanes, halodisilanes and germanes in the gas, r²SCAN+rVV10 with zero-point terms was off by 0.18 eV on average (8%), and missed our mark on the changes between like reactions (0.28 eV off, or about 100% of their mean size). On those molecules ωB97M-V (7%) and CCSD(T) (5%) met our marks. The highest step of one atom's removal didn't predict the measured activation energies of eight whole etches of Si and SiO₂, and missed our mark. Three of those, all by halogens or their atoms, had a stage for which no path to a stable product was found, and the other five were off by 0.8 eV on average (about 80%). These checks, and any counts of repeated searches, are from calculations in our DFT code, another code. The quickest 26 of 28 steps that were searched afresh in both codes had the same sort of outcome, though in one a search found only a part of the path. Their r²SCAN+rVV10 barriers and other energies differed by a mean 0.018 eV (under 2%), and by at most 0.05 eV but for two reaction energies (0.13 and 0.28 eV), whose searches probably found different products. The other 2 weren't compared. RPBE has no dispersion term, so can put a state that dispersion binds, as it does a large adsorbed molecule, far too high. The methods' agreement is therefore also counted without it. A value “on a cluster” is a hybrid's on the slab, corrected to the named method on a cluster that is cut from it, and so isn't independent of that hybrid's."], "members": [{"member": "to *Ge (a back bond)", "note": "Earlier steps pressed their atoms into a tight place, and the value includes the relief of any strain there.", "r²SCAN+rVV10": -0.3, "HSE06-D3(BJ)": -0.31, "rev-vdW-DF2": -0.29, "RPBE": -0.01, "ωB97M-V on a cluster": -0.27}, {"member": "to *GeH (a chain bond)", "note": "Its own record lists a doubt. Its path starts with one bond already parted, for which no saddle was located. Earlier steps pressed their atoms into a tight place, and the value includes the relief of any strain there.", "r²SCAN+rVV10": -0.3, "HSE06-D3(BJ)": -0.31, "rev-vdW-DF2": -0.3, "RPBE": -0.01, "ωB97M-V on a cluster": -0.27}], "agreement": {"margin": 0.03, "all methods but RPBE and ωB97M-V on a cluster": {"on_each_member's_sign": {"agree": 2, "disagree": 0}, "on_each_pair's_order": {"agree": 0, "disagree": 0, "too_close_to_tell": 1}}, "all methods": {"on_each_member's_sign": {"agree": 0, "disagree": 0, "too_close_to_tell": 2}, "on_each_pair's_order": {"agree": 0, "disagree": 0, "too_close_to_tell": 1}}, "HSE06-D3(BJ) against r²SCAN+rVV10": {"on_each_member's_sign": {"agree": 2, "disagree": 0}, "on_each_pair's_order": {"agree": 0, "disagree": 0, "too_close_to_tell": 1}, "mean_difference": -0.01, "mean_absolute_difference_as_percent_of_the_mean_size": 3.3, "mean_absolute_difference_in_changes_between_members_as_percent_of_their_mean_size": null}, "rev-vdW-DF2 against r²SCAN+rVV10": {"on_each_member's_sign": {"agree": 2, "disagree": 0}, "on_each_pair's_order": {"agree": 0, "disagree": 0, "too_close_to_tell": 1}, "mean_difference": 0.005, "mean_absolute_difference_as_percent_of_the_mean_size": 1.7, "mean_absolute_difference_in_changes_between_members_as_percent_of_their_mean_size": null}, "RPBE against r²SCAN+rVV10": {"on_each_member's_sign": {"agree": 0, "disagree": 0, "too_close_to_tell": 2}, "on_each_pair's_order": {"agree": 0, "disagree": 0, "too_close_to_tell": 1}, "mean_difference": 0.29, "mean_absolute_difference_as_percent_of_the_mean_size": 96.7, "mean_absolute_difference_in_changes_between_members_as_percent_of_their_mean_size": null}, "ωB97M-V on a cluster against r²SCAN+rVV10": {"on_each_member's_sign": {"agree": 2, "disagree": 0}, "on_each_pair's_order": {"agree": 0, "disagree": 0, "too_close_to_tell": 1}, "mean_difference": 0.03, "mean_absolute_difference_as_percent_of_the_mean_size": 10.0, "mean_absolute_difference_in_changes_between_members_as_percent_of_their_mean_size": null}}}, {"quantity": "the reaction energy, in eV", "methods_and_checks": ["Plane-wave PAW DFT on slabs in VASP 6.6.1, with no zero-point terms. A learned potential proposed the structures, r²SCAN+rVV10 converged them, and any other method is a single point on those. Where 17 saddles from the same search were set against experiments, mostly for small molecules on silicon and metals, r²SCAN+rVV10's energy from the gas was off by 0.38 eV on average (70% of their mean size), and too low in 16. Against seven measured activation energies of eliminations from silanes, halodisilanes and germanes in the gas, r²SCAN+rVV10 with zero-point terms was off by 0.18 eV on average (8%), and missed our mark on the changes between like reactions (0.28 eV off, or about 100% of their mean size). On those molecules ωB97M-V (7%) and CCSD(T) (5%) met our marks. The highest step of one atom's removal didn't predict the measured activation energies of eight whole etches of Si and SiO₂, and missed our mark. Three of those, all by halogens or their atoms, had a stage for which no path to a stable product was found, and the other five were off by 0.8 eV on average (about 80%). These checks, and any counts of repeated searches, are from calculations in our DFT code, another code. The quickest 26 of 28 steps that were searched afresh in both codes had the same sort of outcome, though in one a search found only a part of the path. Their r²SCAN+rVV10 barriers and other energies differed by a mean 0.018 eV (under 2%), and by at most 0.05 eV but for two reaction energies (0.13 and 0.28 eV), whose searches probably found different products. The other 2 weren't compared. RPBE has no dispersion term, so can put a state that dispersion binds, as it does a large adsorbed molecule, far too high. The methods' agreement is therefore also counted without it. A value “on a cluster” is a hybrid's on the slab, corrected to the named method on a cluster that is cut from it, and so isn't independent of that hybrid's."], "members": [{"member": "to *Ge (a back bond)", "note": "Earlier steps pressed their atoms into a tight place, and the value includes the relief of any strain there.", "r²SCAN+rVV10": -1.21, "HSE06-D3(BJ)": -1.08, "rev-vdW-DF2": -1.14, "RPBE": -1.22, "ωB97M-V on a cluster": -1.24}, {"member": "to *GeH (a chain bond)", "note": "Its own record lists a doubt. Earlier steps pressed their atoms into a tight place, and the value includes the relief of any strain there. It's to the lowest product found.", "r²SCAN+rVV10": 0.66, "HSE06-D3(BJ)": 0.72, "rev-vdW-DF2": 0.66, "RPBE": 1.16}], "agreement": {"margin": 0.03, "all methods but RPBE and ωB97M-V on a cluster": {"on_each_member's_sign": {"agree": 2, "disagree": 0}, "on_each_pair's_order": {"agree": 1, "disagree": 0}}, "all methods": {"on_each_member's_sign": {"agree": 2, "disagree": 0}, "on_each_pair's_order": {"agree": 1, "disagree": 0}}, "HSE06-D3(BJ) against r²SCAN+rVV10": {"on_each_member's_sign": {"agree": 2, "disagree": 0}, "on_each_pair's_order": {"agree": 1, "disagree": 0}, "mean_difference": 0.095, "mean_absolute_difference_as_percent_of_the_mean_size": 10.2, "mean_absolute_difference_in_changes_between_members_as_percent_of_their_mean_size": 3.7}, "rev-vdW-DF2 against r²SCAN+rVV10": {"on_each_member's_sign": {"agree": 2, "disagree": 0}, "on_each_pair's_order": {"agree": 1, "disagree": 0}, "mean_difference": 0.035, "mean_absolute_difference_as_percent_of_the_mean_size": 3.7, "mean_absolute_difference_in_changes_between_members_as_percent_of_their_mean_size": 3.7}, "RPBE against r²SCAN+rVV10": {"on_each_member's_sign": {"agree": 2, "disagree": 0}, "on_each_pair's_order": {"agree": 1, "disagree": 0}, "mean_difference": 0.245, "mean_absolute_difference_as_percent_of_the_mean_size": 27.3, "mean_absolute_difference_in_changes_between_members_as_percent_of_their_mean_size": 27.3}}}]}